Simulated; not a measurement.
{"formula": "PbO", "space_group": "Cmcm", "property": "lattice thermal conductivity", "of": {"temperature_K": 300}, "method": {"name": "harmonic phonons by finite displacements in r²SCAN+rVV10", "program": "Our DFT code for the forces and phonopy 4.13 for the interpolation, with our own scripts for the force constants and sums", "known_error": "In our tests of r²SCAN, 11 of 136 crystals with a measured structure had an imaginary mode, and in 7 crystals whose lowest mode was at 20i to 73i cm⁻¹, VASP's lay within 9 cm⁻¹ of it."}, "notes": ["Wavevectors q are in the reciprocal axes of the conventional cell.", "The vibrations are calculated without spin–orbit coupling, which can shift them with such heavy atoms.", "The remaining notes are on the crystal's structure and ground state.", "The gap in r²SCAN+rVV10 is typically 20 to 30% too narrow, by our tests.", "With spin–orbit coupling a gap in r²SCAN+rVV10 is usually too narrow, so it needn't be nearer the real one than the gap without."], "caution": "Some of these results are doubtful; see the notes after them.", "values": {"conductivity_W_per_m_K": null}, "structure": {"cell": {"a": 3.471, "b": 12.591, "c": 3.497}, "sites": [["Pb", "4c", 0, 0.14, 0.25], ["O", "4c", 0, 0.3162, 0.25]], "relaxed_in": "r²SCAN+rVV10", "starting_structure": "a calculated one from the Open Quantum Materials Database"}, "ground_state": {"method": "r²SCAN+rVV10", "program": "our DFT code", "energy_above_hull_meV_per_atom": 53, "magnetic_order": "none"}, "notes_on_the_results": {"notes": ["No conductivity was calculated, since the Boltzmann equation needs every phonon to be real.", "There are imaginary modes at 7 of the 12 wavevectors that were calculated. The lowest calculated mode is 127i cm⁻¹ at q = (1/2, 0, 1/2). It has 97% of its kinetic energy on O. O moves furthest. So the crystal would distort at 0 K, unless zero-point motion prevents it. Heat can make such a structure stable, which harmonic phonons can't show.", "The remaining notes are on the crystal's structure and ground state.", "The crystal lies 53 meV per atom above another structure of this formula, a measured one (COD 9012701) in space group P4/nmm."]}, "run_times": {"this_property": ["Our DFT code, r²SCAN+rVV10 single point, 7 runs (4 atoms, 480 k-points): 11 to 24 s each on 4 vCPUs (Intel Xeon), summing to 2.5 min.", "Our DFT code, r²SCAN+rVV10 single point, 36 runs: from 6 s (8 atoms, 240 k-points) to 30 s (16 atoms, 120 k-points) on 16 vCPUs (Intel Xeon), summing to 11 min.", "Our DFT code, r²SCAN DFPT permittivity and Born charges with their ground state (4 atoms, 216 k-points, further k-points of its own for the field's response): 49 s on 4 vCPUs (Intel Xeon).", "phonopy, phonon spectrum and thermal properties from given force constants (4 atoms): 2 s on 4 vCPUs (AMD EPYC).", "phonopy, phonon density of states from given force constants (4 atoms): 2 s on 4 vCPUs (AMD EPYC).", "Together these used 3.0 vCPU-hours."]}}